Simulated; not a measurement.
{"formula": "La4Mg3Fe2", "space_group": "P2/m", "property": "relaxed structure and formation energy", "method": {"name": "r²SCAN", "program": "dft", "known_error": "On magnetic metals in our tests, it missed measured formation enthalpies by 0.08 eV per atom and volumes by 2% on average. Its competing phases and elements may have used any of our builds. Put on one zero, their energies agreed within 0.13 meV per atom in nine of ten, but about one magnetic run in fifty ended in another state."}, "notes": ["A learned potential took the relaxation's first steps, and DFT finished it. No distortion of lower symmetry was looked for, except any that an order of spins or orbitals brings, so the crystal may be unstable against one.", "The hull is built from a list of measured and predicted phases of these elements, in the same method. Most of those were relaxed by a learned potential and then loosely by DFT, which in a few left the potential's cell as it was.", "In our tests the cohesive energies of 22 transition metals missed by 0.4 eV per atom on average, and a compound carries its elements' errors in proportion.", "The states at the Fermi level are averaged over about 0.1 eV.", "A label such as La1 counts that element's sites, in the structure's order.", "Our list of phases has no other structure of this formula, so none was compared.", "r²SCAN puts the magnetic metals Cr, Fe and Co too low in energy beside many of their compounds, so one that has been made can seem unstable, most of all where that element is among its competing phases. In our tests, the formation energies of CoSb, Co₂P, Zr₂Co, HfCo₂, FeGe, FeSi and Cr₃Si lay about 0.1 to 0.2 eV per atom above measured ones, but those of Pt's alloys with Cr or Fe (CrPt₃, FePt, FePt₃ and Fe₃Pt) lay about as far below.", "r²SCAN can give a metal moments that are too large, or that the real one lacks, and can choose the wrong order."], "structure": {"cell": {"a": 7.837, "b": 3.991, "c": 8.554, "beta": 109.89}, "sites": [["La", "2m", 0.0919, 0, 0.7206], ["La", "2m", 0.3896, 0, 0.1897], ["Mg", "1b", 0, 0.5, 0], ["Mg", "2n", 0.295, 0.5, 0.506], ["Fe", "2n", 0.3609, 0.5, 0.9042]], "relaxed_in": "r²SCAN", "before_relaxation": {"source": "a calculated one from the Open Quantum Materials Database", "space_group": "P2/m", "cell": {"a": 7.677, "b": 3.995, "c": 8.406, "beta": 110.56}, "sites": [["La", "2m", 0.1012, 0, 0.7261], ["La", "2m", 0.3932, 0, 0.1884], ["Mg", "1b", 0, 0.5, 0], ["Mg", "2n", 0.2907, 0.5, 0.501], ["Fe", "2n", 0.3594, 0.5, 0.9035]]}}, "values": {"formation_energy_eV_per_atom": 0.037, "energy_above_hull_meV_per_atom": 123, "cohesive_energy_eV_per_atom": 3.32, "band_gap_eV": 0.0, "states_at_fermi_level_per_eV_per_atom": 0.82, "unenhanced_sommerfeld_coefficient_mJ_per_K2_per_mol_of_atoms": 1.93, "density_g_per_cm3": 4.89, "volume_Å3_per_atom": 27.95, "magnetic_order": "antiferromagnetic", "kind_of_order_is_decided_in_this_method": true, "net_moment_μB_per_formula_unit": 0.0, "dimensions_of_bonding": 3, "is_polar": false, "nearest_neighbours_Å": {"Fe–Fe": 2.24, "La–Fe": 2.94, "Mg–Fe": 3.2, "Mg–Mg": 3.25}, "neighbours": {"La1": "2 Fe at 2.94 Å (86° apart), 6 Mg (2 at 3.37, 2 at 3.45 and 2 at 3.60 Å) and 6 La at 3.55 to 4.10 Å", "La2": "4 Fe (2 at 3.09 and 2 at 3.10 Å), 6 Mg (2 at 3.53, 2 at 3.54 and 2 at 3.64 Å) and 6 La at 3.87 to 4.16 Å", "Mg1": "2 Fe at 3.20 Å and 8 La (4 at 3.37 and 4 at 3.54 Å)", "Mg2": "1 Mg at 3.25 Å, 1 Fe at 3.27 Å and 8 La at 3.45 to 3.64 Å", "Fe": "1 Fe at 2.24 Å, 6 La (2 at 2.94, 2 at 3.09 and 2 at 3.10 Å) and 2 Mg at 3.20 and 3.27 Å"}, "lowest_mixture_of_other_formulas": [{"formula": "LaMg", "space_group": "Pm-3m", "share_of_atoms": 0.593, "formation_energy_eV_per_atom": -0.125, "structure_is_from": "the Materials Project"}, {"formula": "Fe", "share_of_atoms": 0.222}, {"formula": "La4Mg", "space_group": "I4/mmm", "share_of_atoms": 0.185, "formation_energy_eV_per_atom": -0.065, "structure_is_from": "the Materials Project"}], "energy_above_that_mixture_meV_per_atom": 123}, "notes_on_the_results": {"notes": ["The formation energy is relative to double hcp La, hcp Mg and ferromagnetic bcc Fe."]}, "run_times": {"relaxation_and_ground_state": ["The learned potential PET-OMat, first guess at the structure, which DFT may not use (9 atoms): 9 s on 4 vCPUs (AMD EPYC).", "r²SCAN single point, 4 runs (9 atoms): from 15 s (120 k-points, light settings) to 47 s (120 k-points, spin-polarised, light settings) on 4 vCPUs (AMD EPYC), summing to 1.8 min.", "r²SCAN single point, 29 runs (spin-polarised): from 10 s (9 atoms, 120 k-points, light settings) to 37 s (18 atoms, 192 k-points) on 16 vCPUs (AMD EPYC), summing to 8.6 min.", "r²SCAN relaxation (9 atoms, 160 k-points, spin-polarised, 5 steps): 24 s on 16 vCPUs (AMD EPYC).", "r²SCAN single point with band energies (18 atoms, 192 k-points, bands at 148 k-points, spin-polarised): 81 s on 16 vCPUs (AMD EPYC).", "Together these used 2.9 vCPU-hours."]}}